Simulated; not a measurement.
{"formula": "Mn2Pd9Cu", "space_group": "P4/mmm", "property": "altermagnetism and spin splitting", "method": {"name": "r²SCAN", "program": "dft", "known_error": "Its classing of a given order agreed with a second analysis for all 137 antiferromagnets in our tests, so it is as sure as the calculated order and structure."}, "notes": ["These values belong to the calculated collinear order, which may well not be the real one, and another order would have others.", "The remaining notes are on the crystal's structure and ground state.", "r²SCAN can give a metal moments that are too large, or that the real one lacks, and can choose the wrong order."], "caution": "The crystal's structure or ground state is in some doubt; see the notes after the results.", "values": {"is_altermagnet": false, "largest_spin_moment_within_a_sphere_μB": 4.18}, "structure": {"cell": {"a": 3.889, "c": 11.599}, "sites": [["Mn", "2g", 0, 0, 0.3311], ["Pd", "1c", 0.5, 0.5, 0], ["Pd", "2e", 0, 0.5, 0.5], ["Pd", "2h", 0.5, 0.5, 0.3318], ["Pd", "4i", 0, 0.5, 0.1634], ["Cu", "1a", 0, 0, 0]], "relaxed_in": "r²SCAN", "starting_structure": "a calculated one from the Alexandria database"}, "ground_state": {"method": "r²SCAN", "program": "dft", "energy_above_hull_meV_per_atom": 12, "magnetic_order": "antiferromagnetic", "kind_of_order_is_decided_in_this_method": false}, "notes_on_the_results": {"notes": ["In the calculated order, spins are parallel out to 6.75 Å, and opposed in all of the Mn–Mn pairs at 7.68 Å and in none at 7.78 Å. The real crystal's pattern can be another.", "It isn't an altermagnet, since a translation takes one spin's atoms to the other's, which makes the two spins' bands the same at every k-point. None of the orders that were searched is one.", "The remaining notes are on the crystal's structure and ground state.", "The magnetic order is undecided, since the lowest states are too close to rank with confidence."]}}